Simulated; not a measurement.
{"formula": "Na3Li2AgCl6", "space_group": "C2/m", "property": "effective masses", "method": {"name": "r²SCAN without spin–orbit coupling or phonons, as the bare bands' conductivity masses, averaged over each edge's carriers at 300 K", "program": "The DFT code and BoltzTraP2 26.3.1", "known_error": "We have no test on bands as narrow as its holes', whose masses depend strongly on the functional, and whose real carriers often hop as small polarons, while in our tests the electrons' masses of 12 semiconductors were 8% off HSE06's."}, "notes": ["A carrier's mass is the harmonic mean over directions.", "The distance to the next band is the least at one k-point, among the states within 0.1 eV of the edge.", "Coordinates of k are in the reciprocal axes of the conventional cell.", "The remaining notes are on the crystal's structure and ground state.", "r²SCAN puts Cu's and Ag's filled d levels too high, so such a compound's gap is typically 1 to 2 eV too narrow, and can close."], "values": {"electron_mass_mₑ": 0.47, "electron_masses_by_direction_mₑ": {"at 9° from the normal to the bc plane": 0.46, "along b": 0.47, "at 9° from c": 0.48}, "electron_density_of_states_mass_mₑ": 0.46, "effective_density_of_conduction_states_at_300_K_per_cm3": 7.8e+18, "conduction_bottom_at": "Γ", "distance_to_the_next_conduction_band_eV": 1.92, "hole_mass_mₑ": 4.8, "hole_masses_by_direction_mₑ": {"at 4° from [101]": 2.2, "along b": 6.6, "at 4° from [10−1]": 41}, "hole_density_of_states_mass_mₑ": 6.3, "effective_density_of_valence_states_at_300_K_per_cm3": 3.9e+20, "valence_top_at": "zone-boundary point k = (0, 1, 0)", "distance_to_the_next_valence_band_eV": 0.02}, "structure": {"cell": {"a": 6.689, "b": 11.58, "c": 6.67, "beta": 109.63}, "sites": [["Na", "2a", 0, 0, 0], ["Na", "4g", 0, 0.3374, 0], ["Li", "4h", 0, 0.169, 0.5], ["Ag", "2d", 0, 0.5, 0.5], ["Cl", "4i", 0.2326, 0, 0.7374], ["Cl", "8j", 0.2521, 0.3267, 0.7359]], "relaxed_in": "r²SCAN", "starting_structure": "a calculated one from the Alexandria database"}, "ground_state": {"method": "r²SCAN", "program": "dft", "energy_above_hull_meV_per_atom": 17, "magnetic_order": "none"}, "run_times": {"this_property": ["r²SCAN single point with band energies (12 atoms, 36 k-points, bands at 68 k-points): 19 s on 4 vCPUs (Intel Xeon).", "r²SCAN single point with band energies, 4 runs (12 atoms, 36 k-points): from 9 s (bands at 110 k-points) to 17 s (bands at 320 k-points) on 16 vCPUs (Intel Xeon), summing to 51 s.", "BoltzTraP2, band interpolation and Boltzmann transport (12 atoms, 3 bands, 438 irreducible k-points): 6 s on 4 vCPUs (AMD EPYC).", "Together these used 15 vCPU-minutes."]}}